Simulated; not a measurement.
{"formula": "KNa4Ag3F12", "space_group": "Im-3", "property": "relaxed structure and formation energy", "method": {"name": "r²SCAN", "program": "dft", "known_error": "On oxides and halides in our tests, it missed measured formation enthalpies by 0.07 eV per atom and volumes by 1% on average. Its competing phases and elements may have used any of our builds. Put on one zero, their energies agreed within 0.13 meV per atom in nine of ten, but about one magnetic run in fifty ended in another state."}, "notes": ["A learned potential took the relaxation's first steps, and DFT finished it. No distortion of lower symmetry was looked for, except any that an order of spins or orbitals brings, so the crystal may be unstable against one.", "The hull is built from a list of measured and predicted phases of these elements, in the same method. Most of those were relaxed by a learned potential and then loosely by DFT, which in a few left the potential's cell as it was.", "In our tests the cohesive energies of 22 transition metals missed by 0.4 eV per atom on average, and a compound carries its elements' errors in proportion.", "The states at the Fermi level are averaged over about 0.1 eV.", "The formation energy is relative to bcc K, bcc Na, fcc Ag and F₂ molecules.", "Our list of phases has no other structure of this formula, so none was compared.", "Without a U, r²SCAN can turn an insulating oxide or halide with moments into a metal.", "r²SCAN can give a metal moments that are too large, or that the real one lacks, and can choose the wrong order."], "caution": "Some of these results are doubtful; see the notes after them.", "values": {"formation_energy_eV_per_atom": -2.169, "energy_above_hull_meV_per_atom": 2, "cohesive_energy_eV_per_atom": 3.38, "band_gap_eV": 0.0, "states_at_fermi_level_per_eV_per_atom": 0.76, "unenhanced_sommerfeld_coefficient_mJ_per_K2_per_mol_of_atoms": 1.8, "density_g_per_cm3": 4.06, "volume_Å3_per_atom": 13.96, "magnetic_order": "ferromagnetic", "kind_of_order_is_decided_in_this_method": false, "net_moment_μB_per_formula_unit": 2.0, "dimensions_of_bonding": 3, "is_polar": false, "nearest_neighbours_Å": {"Ag–F": 2.03, "Na–F": 2.24, "K–F": 2.98}, "neighbours": {"K": "12 F at 2.98 Å [KF₁₂ icosahedron]", "Na": "6 F at 2.24 Å [NaF₆ octahedron]", "Ag": "4 F at 2.03 Å [AgF₄ square, angles 86 to 94°]", "F": "1 Ag at 2.03 Å, 2 Na at 2.24 Å and 1 K at 2.98 Å"}, "shortest_distances_of_other_pairs_Å": {"K–Na": 3.57, "Na–Ag": 3.57}, "lowest_mixture_of_other_formulas": [{"formula": "Na2AgF4", "space_group": "P2_1/c", "share_of_atoms": 0.7, "formation_energy_eV_per_atom": -2.275, "structure_is_from": "the Materials Project"}, {"formula": "KAgF4", "space_group": "I4/mcm", "share_of_atoms": 0.3, "formation_energy_eV_per_atom": -1.927, "structure_is_from": "the Materials Project"}], "energy_above_that_mixture_meV_per_atom": 2}, "structure": {"cell": {"a": 8.236}, "sites": [["K", "2a", 0, 0, 0], ["Na", "8c", 0.25, 0.25, 0.25], ["Ag", "6b", 0, 0.5, 0.5], ["F", "24g", 0, 0.1683, 0.3201]], "relaxed_in": "r²SCAN", "before_relaxation": {"source": "a calculated one from the Alexandria database", "space_group": "Im-3", "cell": {"a": 8.438}, "sites": [["K", "2a", 0, 0, 0], ["Na", "8c", 0.25, 0.25, 0.25], ["Ag", "6b", 0, 0.5, 0.5], ["F", "24g", 0, 0.1665, 0.3203]]}}, "notes_on_the_results": {"notes": ["Through its 6 F, Na shares corners with 6 Na (Na–F–Na 133°) and 6 Ag. Through its 4 F, Ag shares corners with 8 Na. That count leaves out K.", "The relaxed crystal is itself among the listed phases, one from Alexandria.", "The magnetic order is undecided, since the lowest states are too close to rank with confidence.", "Any gap is under 0.05 eV. Its Fermi level lies less than 0.1 eV above a gap of about 1.4 eV, with 2 electrons between them for every 20 atoms, and less than 0.1 eV below a gap of about 0.9 eV, with 1 hole between them for every 20 atoms."]}, "run_times": {"relaxation_and_ground_state": ["The learned potential PET-MAD, first guess at the structure, which DFT may not use (20 atoms): 14 s on 4 vCPUs (AMD EPYC).", "r²SCAN single point, 4 runs (20 atoms): from 18 s (5×5×5 k-mesh, light settings) to 31 s (108 k-points, spin-polarised, light settings) on 4 vCPUs (Intel Xeon), summing to 94 s.", "r²SCAN single point, 7 runs (spin-polarised): from 12 s (20 atoms, 7×7×7 k-mesh) to 2.2 min (40 atoms, 256 k-points) on 16 vCPUs (Intel Xeon), summing to 5.4 min.", "r²SCAN relaxation (20 atoms, 6×6×6 k-mesh, spin-polarised, 4 steps): 19 s on 16 vCPUs (Intel Xeon).", "r²SCAN single point with band energies, 2 runs (20 atoms, 8×8×8 k-mesh, spin-polarised): 29 s (bands at 21 k-points) and 31 s (bands at 59 k-points) on 16 vCPUs (Intel Xeon).", "Together these used 1.9 vCPU-hours."]}}